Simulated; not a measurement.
{"formula": "KCuCoSe3", "space_group": "P2_1/m", "property": "Bader charges", "method": {"name": "r²SCAN, with Bader's analysis of the density", "program": "our DFT code", "known_error": "In our tests on over 100 crystals, our DFT code's and VASP's mean charges of an element differed by 0.01 e in the median, and by about 0.3 e at most, in perchlorates, where our DFT code's match a calculation with all the electrons."}, "notes": ["Sites are numbered by element in the order of the structure's list, and are given only where an element's atoms differ by 0.05 e or more.", "A Bader charge is not an oxidation state: in a salt it's usually smaller, and in an alloy it also counts how the atoms share the space.", "Our own script averages the atoms' charges, and gives any maximum of the density on a bond between two like atoms of a non-metal or metalloid to those atoms.", "Electrons between the atoms, as in an electride, count as an atom's unless the density has a maximum there."], "values": {"mean_charges_e": {"K": 0.81, "Cu": 0.4, "Co": 0.62, "Se": -0.61}, "charges_of_unlike_sites_e": {"Se1": -0.69, "Se2": -0.67, "Se3": -0.47}, "mean_basin_volumes_Å3": {"K": 21.4, "Cu": 12.7, "Co": 10.5, "Se": 28.4}}, "structure": {"cell": {"a": 8.23, "b": 3.65, "c": 9.457, "beta": 113.91}, "sites": [["K", "2e", 0.2668, 0.25, 0.2358], ["Cu", "2e", 0.4284, 0.25, 0.8997], ["Co", "2e", 0.8276, 0.25, 0.3528], ["Se", "2e", 0.3625, 0.25, 0.6327], ["Se", "2e", 0.7458, 0.25, 0.0696], ["Se", "2e", 0.9732, 0.25, 0.6266]], "relaxed_in": "r²SCAN", "starting_structure": "a calculated one from the Open Quantum Materials Database"}, "ground_state": {"method": "r²SCAN", "program": "our DFT code", "energy_above_hull_meV_per_atom": 52, "magnetic_order": "none"}, "run_times": {"this_property": ["Our DFT code, r²SCAN single point with Bader charges (12 atoms, 350 k-points): 43 s on 16 vCPUs (Intel Xeon)."]}}